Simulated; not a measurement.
{"formula": "TlWF6", "space_group": "P-1", "property": "orbital make-up of the electronic states", "method": {"name": "r²SCAN+U (U = 3 eV on W), with Löwdin's projections of the states", "program": "our DFT code", "known_error": "In our tests on eleven compounds of Cr to Ni, VASP's U, which acts on other orbitals than our DFT code's, gave the d states 1 to 9 points more of the valence edge, in one made the lowest empty state another band's, and moved the d states' centre up by up to 0.4 eV and the anion's p down by up to 0.6 in the five where those were compared, while another choice of orbitals often changes a share by 10 to 60% of itself."}, "notes": ["Our DFT code projects the states on free atoms' orbitals, made orthogonal by Löwdin's method, and our own script averages over energy, so counts and shares are approximate.", "A shell's centre is the mean energy of the middle 80% of its filled states, over all its element's atoms, and its marks are the means around their 10% and 90% points. Its count includes its share of the bonds, so a formally empty shell has one too.", "What a shell has below the lowest energy that is counted, as in the 2s bands of N, O and F, is left out, so its count can be short.", "Energies are from the valence-band top, and states are counted down to −12 eV, or −17 for Tl 6s. A shell may have gaps between its marks, so its centre is a mean and needn't be a level. Weight in a distant band can pull a mark far out, and the centre too.", "The U lowers the filled states of the shell that it acts on and raises the empty ones, so these figures depend on its size.", "The shares of the highest filled and the lowest empty state are means over any states that are degenerate with them. Those within 0.3 eV can differ, since a flatter band nearby can outweigh that state.", "The rest of the states lies in shells that aren't named, such as most elements' outer s, or in no orbital, as between the atoms. Most metals' empty p shells aren't projected on, so their neighbours' counts and shares take in part of that weight.", "These states are calculated without spin–orbit coupling, which would split Tl 6p and W 5d.", "The remaining notes are on the crystal's structure and ground state.", "The gap in r²SCAN+U may be too narrow, but a U on Mo or W can also open a gap in a crystal that is really a metal.", "The magnetic orders were compared without spin–orbit coupling, which is strong on W, and can change which is lowest.", "r²SCAN+U can choose the wrong magnetic order, or give one to a crystal that really has none.", "A U can give moments to a compound with one d electron that really has none, as it does the metal SrVO₃, and VO₂, whose ions really pair.", "With a U, an order of the d orbitals can distort a crystal far more than it really does."], "caution": "The crystal's structure or ground state is in some doubt; see the notes after the results.", "values": {"filled_shells": {"Tl 6s": {"electrons_per_atom": 2.0, "centre_eV": -3.11, "lower_mark_eV": -6.1, "upper_mark_eV": -2.4}, "Tl 6p": {"electrons_per_atom": 0.3, "centre_eV": -5.53, "lower_mark_eV": -7.3, "upper_mark_eV": -3.4}, "W 5d": {"electrons_per_atom": 2.9, "centre_eV": -5.83, "lower_mark_eV": -7.5, "upper_mark_eV": -0.1}, "F 2p": {"electrons_per_atom": 5.5, "centre_eV": -5.11, "lower_mark_eV": -7.1, "upper_mark_eV": -3.9}}, "shares_within_0.3_eV_of_the_valence_band_top_percent": {"W 5d": 57, "F 2p": 39, "Tl 6p": 1, "the rest": 2}, "shares_within_0.3_eV_of_the_conduction_band_bottom_percent": {"W 5d": 72, "F 2p": 24, "Tl 6p": 2, "the rest": 3}, "shares_of_the_highest_filled_state_percent": {"W 5d": 53, "F 2p": 41, "Tl 6s": 3, "the rest": 3}, "shares_of_the_lowest_empty_state_percent": {"W 5d": 71, "F 2p": 21, "Tl 6p": 5, "the rest": 3}, "other_spins_edge_below_the_valence_band_top_eV": 2.23, "other_spins_edge_above_the_conduction_band_bottom_eV": 0.46, "top_and_bottom_have_opposite_spins": false}, "structure": {"cell": {"a": 4.935, "b": 5.145, "c": 5.18, "alpha": 96.47, "beta": 96.01, "gamma": 96.83}, "sites": [["Tl", "1a", 0, 0, 0], ["W", "1h", 0.5, 0.5, 0.5], ["F", "2i", 0.185, 0.583, 0.2986], ["F", "2i", 0.3062, 0.1861, 0.5828], ["F", "2i", 0.4356, 0.7079, 0.8134]], "relaxed_in": "r²SCAN+U (U = 3 eV on W)", "starting_structure": "a calculated one, made by putting other elements into a structure from the Materials Project or the Crystallography Open Database and relaxing it with the learned potential PET-OMat"}, "ground_state": {"method": "r²SCAN+U", "program": "our DFT code", "energy_above_hull_meV_per_atom": 0, "magnetic_order": "ferromagnetic", "kind_of_order_is_decided_in_this_method": false}, "notes_on_the_results": {"notes": ["The remaining notes are on the crystal's structure and ground state.", "The crystal's relaxation began in space group R-3 with 8 atoms in the primitive cell, and didn't keep that symmetry.", "The magnetic order is undecided, since the lowest states are too close to rank with confidence.", "The gap depends on the order: in r²SCAN+U and on the same k-points, another state, with opposed spins and no net moment, has a gap that is 0.07 eV wider.", "The electrons with a U may settle in several states, and this is the lowest that a search found in this cell."]}, "run_times": {"this_property": ["Our DFT code, r²SCAN+U single point with density of states (8 atoms, 5×5×5 k-mesh, 1,452-point k-mesh for the density of states, spin-polarised): 80 s on 16 vCPUs (Intel Xeon)."]}}